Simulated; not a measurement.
{"formula": "Cs3CeNd2S6", "space_group": "C2/m", "property": "relaxed structure and formation energy", "method": {"name": "r²SCAN+rVV10", "program": "our DFT code", "known_error": "On compounds with a large volume per atom in our tests, it missed measured formation enthalpies by 0.06 eV per atom and volumes by 1.7% on average. Its competing phases and elements may have used any of our builds. Put on one zero, their energies agreed within 0.13 meV per atom in nine of ten, but about one magnetic run in fifty ended in another state."}, "notes": ["A learned potential took the relaxation's first steps, and DFT finished it. No distortion of lower symmetry was looked for, except any that an order of spins or orbitals brings, so the crystal may be unstable against one.", "The hull is built from a list of measured and predicted phases of these elements, in the same method. Most of those were relaxed by a learned potential and then loosely by DFT, which in a few left the potential's cell as it was.", "A label such as Cs1 counts that element's sites, in the structure's order.", "The formation energy is relative to bcc Cs, fcc Ce, double hcp Nd and orthorhombic S₈.", "Our list of phases has no other structure of this formula, so none was compared.", "Nd is calculated as trivalent, with its 4f electrons held in the core, so their moment and levels are left out. Its PAW file is pslibrary's, regenerated with an added f projector that was set by agreement with VASP.", "Holding 4f in the core leaves false steps in formation energy from one lanthanide to the next. The energy above the hull mostly cancels these steps. r²SCAN leaves the 4f electron of trivalent Ce at the Fermi level, which can make an insulator a metal. A partly filled 4f shell has several states in r²SCAN, and a calculation can end in one that is up to 0.1 eV per atom above the lowest. A frozen 4f shell overstates the lanthanides' contraction. In our r²SCAN tests against measured cells, insulators' volumes were typically 2% too large with Pr or Nd and 1 to 2% too small with Dy to Tm, against 0.5% too large with Y, La or Lu.", "Beside the open 4f shell of trivalent Ce, Eu or Yb, the gap in r²SCAN+rVV10 usually opens at the 4f levels, and was 4 to 8 times too narrow in our tests on five oxides.", "r²SCAN+rVV10 can choose the wrong magnetic order, or give one to a crystal that really has none.", "The moment on Ce is the spin alone, without the orbital moment, which opposes the spin and is usually larger."], "caution": "Some of these results are doubtful; see the notes after them.", "values": {"formation_energy_eV_per_atom": -2.133, "energy_above_hull_meV_per_atom": 2, "band_gap_eV": 0.57, "gap_is_direct": true, "least_direct_gap_eV": 0.57, "density_g_per_cm3": 4.54, "volume_Å3_per_atom": 31.07, "magnetic_order_without_the_4f_moments_of_Nd": "ferromagnetic", "kind_of_order_is_decided_in_this_method": false, "net_moment_without_the_4f_moments_of_Nd_μB_per_formula_unit": 1.0, "dimensions_of_bonding": 3, "is_polar": false, "nearest_neighbours_Å": {"Nd–S": 2.87, "Ce–S": 2.88, "Cs–S": 3.49}, "neighbours": {"Cs1": "6 S (2 at 3.49 and 4 at 3.50 Å)", "Cs2": "6 S (2 at 3.49 and 4 at 3.50 Å)", "Ce": "6 S at 2.88 Å [CeS₆ octahedron, angles 85 to 95°]", "Nd": "6 S at 2.87 Å [NdS₆ octahedron, angles 85 to 95°]", "S1": "2 Nd at 2.87 Å, 1 Ce at 2.88 Å and 3 Cs (1 at 3.49 and 2 at 3.50 Å)", "S2": "2 Nd at 2.87 Å, 1 Ce at 2.88 Å and 3 Cs (1 at 3.49 and 2 at 3.50 Å)"}, "lowest_mixture_of_other_formulas": [{"formula": "CsNdS2", "space_group": "P6_3/mmc", "share_of_atoms": 0.667, "formation_energy_eV_per_atom": -2.136, "structure_is_from": "the Materials Project"}, {"formula": "CsCeS2", "space_group": "P6_3/mmc", "share_of_atoms": 0.333, "formation_energy_eV_per_atom": -2.132, "structure_is_by_analogy": true}], "energy_above_that_mixture_meV_per_atom": 2}, "structure": {"cell": {"a": 7.313, "b": 12.667, "c": 8.41, "beta": 106.85}, "sites": [["Cs", "2a", 0, 0, 0], ["Cs", "4g", 0, 0.3335, 0], ["Ce", "2d", 0, 0.5, 0.5], ["Nd", "4h", 0, 0.1666, 0.5], ["S", "4i", 0.2283, 0, 0.6884], ["S", "8j", 0.2301, 0.3327, 0.6883]], "relaxed_in": "r²SCAN+rVV10", "before_relaxation": {"source": "a calculated one from the Alexandria database", "space_group": "C2/m", "cell": {"a": 7.378, "b": 12.78, "c": 8.451, "beta": 106.92}, "sites": [["Cs", "2a", 0, 0, 0], ["Cs", "4g", 0, 0.3328, 0], ["Ce", "2d", 0, 0.5, 0.5], ["Nd", "4h", 0, 0.1666, 0.5], ["S", "4i", 0.2291, 0, 0.686], ["S", "8j", 0.2284, 0.3335, 0.6858]]}}, "notes_on_the_results": {"notes": ["Through its 6 S, Ce shares edges with 6 Nd. Through its 6 S, Nd shares edges with 3 Ce and 3 Nd. That count leaves out Cs.", "The magnetic order is undecided, since the lowest states are too close to rank with confidence. The spins lie 7.3 Å or more apart and hardly couple, so they would be paramagnetic at all but the lowest temperatures.", "The band gap is direct, at the zone-boundary point k = (0, 1, 0). Both edges of the gap belong to the majority spin. The valence bands are as high at Γ, to within 0.01 eV. Here k is in the reciprocal axes of the conventional cell."]}, "run_times": {"relaxation_and_ground_state": ["The learned potential PET-OMat, first guess at the structure, which DFT may not use (12 atoms): 10 s on 4 vCPUs (AMD EPYC).", "Our DFT code, r²SCAN+rVV10 single point, 2 runs (12 atoms): 14 s (48 k-points, light settings) and 37 s (30 k-points, spin-polarised) on 4 vCPUs (Intel Xeon).", "Our DFT code, r²SCAN+rVV10 single point, 6 runs (spin-polarised): from 22 s (24 atoms, 24 k-points, light settings) to 54 s (12 atoms, 144 k-points) on 16 vCPUs (Intel Xeon), summing to 3.7 min.", "Our DFT code, r²SCAN+rVV10 relaxation (12 atoms, 48 k-points, spin-polarised, 4 steps): 20 s on 16 vCPUs (Intel Xeon).", "Our DFT code, r²SCAN+rVV10 single point, 5 runs (spin-polarised): from 10 s (12 atoms, 4×4×4 k-mesh, light settings) to 90 s (24 atoms, 50 k-points) on 16 vCPUs, summing to 3.0 min.", "Our DFT code, r²SCAN+rVV10 single point with band energies, 2 runs (12 atoms, 100 k-points, spin-polarised): 43 s (bands at 17 k-points) and 49 s (bands at 111 k-points) on 16 vCPUs (Intel Xeon).", "Together these used 2.3 vCPU-hours."]}}